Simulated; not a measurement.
{"formula": "CsMn2GeI8", "space_group": "C2/m", "property": "magnetic ground state among collinear orders", "method": {"name": "r²SCAN+U+rVV10 (U = 1.7 eV on Mn)", "program": "dft", "known_error": "On oxides and halides with a U in our tests, it told rightly whether a magnet has a net moment or is an antiferromagnet in 158 of 184, missed measured ordered moments by 0.3 μB on average, and gave an order to 10 of 11 that really have none. Its competing phases and elements may have used any of our builds. Put on one zero, their energies agreed within 0.13 meV per atom in nine of ten, but about one magnetic run in fifty ended in another state."}, "notes": ["The moments are spins alone, and a site's is that within a sphere whose radius is about 0.4 of its atom's shortest bond.", "A label such as I1 counts that element's sites, in the structure's order.", "The values with spin–orbit coupling rest on a further run, with no atom moved and the spins started along c. All the others leave it out.", "The polarisation is averaged over about 0.1 eV.", "Moments that are too large can reverse the polarisation's sign, as they do in iron."], "caution": "Some of these results are doubtful; see the notes after them.", "structure": {"cell": {"a": 11.937, "b": 8.11, "c": 10.353, "beta": 100.93}, "sites": [["Cs", "2a", 0, 0, 0], ["Mn", "4i", 0.3871, 0, 0.7046], ["Ge", "2c", 0, 0, 0.5], ["I", "4i", 0.2342, 0, 0.4741], ["I", "4i", 0.3217, 0, 0.9352], ["I", "8j", 0.0446, 0.2507, 0.7025]], "relaxed_in": "r²SCAN+U+rVV10 (U = 1.7 eV on Mn)", "starting_structure": "a calculated one from the Alexandria database"}, "values": {"magnetic_order": "ferromagnetic", "kind_of_order_is_decided_in_this_method": true, "net_moment_μB_per_formula_unit": 9.02, "magnetisation_T": 0.21, "site_moments_μB": {"Mn": 4.46, "Ge": -0.12, "I1": -0.07, "I3": -0.05}, "spin_polarisation_at_fermi_level_percent": 23, "with_spin_orbit": {"sizes_of_spin_moments_μB": {"Mn": 4.46}, "net_spin_moment_μB_per_formula_unit": 9.09}, "without_it_on_the_same_k_points": {"sizes_of_spin_moments_μB": {"Mn": 4.46}, "net_spin_moment_μB_per_formula_unit": 9.02}, "list_of_orders": [{"order": "parallel spins", "energy_meV_per_magnetic_atom": 0}, {"order": "spins opposed in none of the Mn–Mn pairs at 5.44 Å, all at 6.20 Å and none at 6.31 Å", "energy_meV_per_magnetic_atom": 3.9}, {"order": "spins opposed in all of the Mn–Mn pairs at 5.44 Å, none at 6.20 Å and half at 6.31 Å", "energy_meV_per_magnetic_atom": 15.6}, {"order": "spins opposed in all of the Mn–Mn pairs at 5.44 Å, all at 6.20 Å and half at 6.31 Å", "energy_meV_per_magnetic_atom": 15.8}]}, "ground_state": {"method": "r²SCAN+U+rVV10", "program": "dft", "energy_above_hull_meV_per_atom": 115}, "notes_on_the_results": {"notes": ["By their coarse meshes of k-points, the list's energies can be several meV off.", "This is the lowest state found from 18 collinear starts. The list's distances and energies, per Mn, are from rougher runs with fewer k-points, on the structure relaxed from parallel spins. With the two compared states relaxed and with the full k-points, the best other state lies 4.2 meV per Mn higher. The list leaves out further states, from +17.3 up.", "The electrons with a U may settle in several states, and this is the lowest that a search found in this cell.", "It isn't a half-metal: the minority spin has a gap of 2.60 eV, but the bands that touch have opposite spins.", "The crystal comes out as a metal with its U, which suits insulators: a U favours moments, and an order of charges or orbitals that would open a gap can be missed.", "Spin–orbit coupling takes the ground state's density of states at the Fermi level from 0.14 to 0.20 per eV per atom."]}}